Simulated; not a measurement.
{"series": "on α-cristobalite SiO₂(101) with 4.9 single silanols per nm²: first SiHCl₃ binds at O–H and loses Cl as HCl; and in this step a molecule puts one oxygen into the grafted atom's bond to H", "what_changes": "the molecule", "about": "These values are gathered from the members' own records, and the series may have further members that aren't given here. A pair of members is compared in the methods that have both. The methods disagree on it if two put it in opposite orders, each by more than any stated margin, and it's otherwise too close to tell if one is within that margin. Signs are counted likewise. A percentage is null where the mean size is within the margin. Agreement between methods doesn't show that they're right.", "quantities": [{"quantity": "the barrier from the lowest earlier minimum on the surface to the saddle, in eV", "methods_and_checks": ["Plane-wave PAW DFT on slabs in VASP 6.6.1, with no zero-point terms. A learned potential proposed the structures, r²SCAN+rVV10 converged them, and any other method is a single point on those. This sort of step hasn't been checked against measurements. Where 17 of our saddles' energies from the gas were set against experiments, mostly for small molecules on silicon and metals, r²SCAN+rVV10 was off by 0.38 eV on average (70% of their mean size), and too low in 16. On the same structures the error was 0.30 eV (55%) in rev-vdW-DF2, 0.28 eV (51%) in RPBE. These checks, and any counts of repeated searches, are from calculations in our DFT code, another code. On our DFT code's structures for 81 cases, VASP's barriers and energies differed from that code's by a mean 0.016 eV in r²SCAN+rVV10 (1.4% of their mean size), by 0.009 eV or less in HSE06-D3(BJ) and RPBE (under 1%), and by 0.031 eV in rev-vdW-DF2 (3%). In the 38 quickest of 64 cases that were repeated whole, r²SCAN+rVV10's values differed by a median 0.013 eV (1%). But three of those searches ended with another path or site, and had values up to fourfold, or 1.5 eV, apart. RPBE has no dispersion term, so can put a state that dispersion binds, as it does a large adsorbed molecule, far too high. The methods' agreement is therefore also counted without it. A value “on a cluster” is a hybrid's on the slab, corrected to the named method on a cluster that is cut from it, and so isn't independent of that hybrid's."], "members": [{"member": "H₂O₂", "note": "Its own record lists a doubt. ", "r²SCAN+rVV10": 0.81, "HSE06-D3(BJ)": 1.32, "rev-vdW-DF2": 0.66, "RPBE": 0.98}, {"member": "N₂O", "r²SCAN+rVV10": 2.05, "CCSD(T) on a cluster": 2.1, "HSE06-D3(BJ)": 2.19, "rev-vdW-DF2": 1.91, "RPBE": 2.03, "ωB97M-V on a cluster": 2.06}], "agreement": {"margin": 0.03, "all methods but RPBE and CCSD(T) on a cluster and ωB97M-V on a cluster": {"on_each_member's_sign": {"agree": 2, "disagree": 0}, "on_each_pair's_order": {"agree": 1, "disagree": 0}}, "all methods": {"on_each_member's_sign": {"agree": 2, "disagree": 0}, "on_each_pair's_order": {"agree": 1, "disagree": 0}}, "HSE06-D3(BJ) against r²SCAN+rVV10": {"on_each_member's_sign": {"agree": 2, "disagree": 0}, "on_each_pair's_order": {"agree": 1, "disagree": 0}, "mean_difference": 0.325, "mean_absolute_difference_as_percent_of_the_mean_size": 22.7, "mean_absolute_difference_in_changes_between_members_as_percent_of_their_mean_size": 29.8}, "rev-vdW-DF2 against r²SCAN+rVV10": {"on_each_member's_sign": {"agree": 2, "disagree": 0}, "on_each_pair's_order": {"agree": 1, "disagree": 0}, "mean_difference": -0.145, "mean_absolute_difference_as_percent_of_the_mean_size": 10.1, "mean_absolute_difference_in_changes_between_members_as_percent_of_their_mean_size": 0.8}, "RPBE against r²SCAN+rVV10": {"on_each_member's_sign": {"agree": 2, "disagree": 0}, "on_each_pair's_order": {"agree": 1, "disagree": 0}, "mean_difference": 0.075, "mean_absolute_difference_as_percent_of_the_mean_size": 6.6, "mean_absolute_difference_in_changes_between_members_as_percent_of_their_mean_size": 15.3}}}, {"quantity": "the largest rise on the whole way from the reactants to the products, any desorption included, in eV"}, {"quantity": "the saddle's energy from the gas, in eV", "methods_and_checks": ["Plane-wave PAW DFT on slabs in VASP 6.6.1, with no zero-point terms. A learned potential proposed the structures, r²SCAN+rVV10 converged them, and any other method is a single point on those. This sort of step hasn't been checked against measurements. Where 17 of our saddles' energies from the gas were set against experiments, mostly for small molecules on silicon and metals, r²SCAN+rVV10 was off by 0.38 eV on average (70% of their mean size), and too low in 16. On the same structures the error was 0.30 eV (55%) in rev-vdW-DF2, 0.28 eV (51%) in RPBE. These checks, and any counts of repeated searches, are from calculations in our DFT code, another code. On our DFT code's structures for 81 cases, VASP's barriers and energies differed from that code's by a mean 0.016 eV in r²SCAN+rVV10 (1.4% of their mean size), by 0.009 eV or less in HSE06-D3(BJ) and RPBE (under 1%), and by 0.031 eV in rev-vdW-DF2 (3%). In the 38 quickest of 64 cases that were repeated whole, r²SCAN+rVV10's values differed by a median 0.013 eV (1%). But three of those searches ended with another path or site, and had values up to fourfold, or 1.5 eV, apart. RPBE has no dispersion term, so can put a state that dispersion binds, as it does a large adsorbed molecule, far too high. The methods' agreement is therefore also counted without it. A value “on a cluster” is a hybrid's on the slab, corrected to the named method on a cluster that is cut from it, and so isn't independent of that hybrid's."], "members": [{"member": "H₂O₂", "note": "Its own record lists a doubt. ", "r²SCAN+rVV10": 0.09, "HSE06-D3(BJ)": 0.63, "rev-vdW-DF2": 0.0, "RPBE": 0.69}, {"member": "N₂O", "r²SCAN+rVV10": 1.78, "CCSD(T) on a cluster": 1.85, "HSE06-D3(BJ)": 1.92, "rev-vdW-DF2": 1.68, "RPBE": 2.1, "ωB97M-V on a cluster": 1.8}], "agreement": {"margin": 0.03, "all methods but RPBE and CCSD(T) on a cluster and ωB97M-V on a cluster": {"on_each_member's_sign": {"agree": 1, "disagree": 0, "too_close_to_tell": 1}, "on_each_pair's_order": {"agree": 1, "disagree": 0}}, "all methods": {"on_each_member's_sign": {"agree": 1, "disagree": 0, "too_close_to_tell": 1}, "on_each_pair's_order": {"agree": 1, "disagree": 0}}, "HSE06-D3(BJ) against r²SCAN+rVV10": {"on_each_member's_sign": {"agree": 2, "disagree": 0}, "on_each_pair's_order": {"agree": 1, "disagree": 0}, "mean_difference": 0.34, "mean_absolute_difference_as_percent_of_the_mean_size": 36.4, "mean_absolute_difference_in_changes_between_members_as_percent_of_their_mean_size": 23.7}, "rev-vdW-DF2 against r²SCAN+rVV10": {"on_each_member's_sign": {"agree": 1, "disagree": 0, "too_close_to_tell": 1}, "on_each_pair's_order": {"agree": 1, "disagree": 0}, "mean_difference": -0.095, "mean_absolute_difference_as_percent_of_the_mean_size": 10.2, "mean_absolute_difference_in_changes_between_members_as_percent_of_their_mean_size": 0.6}, "RPBE against r²SCAN+rVV10": {"on_each_member's_sign": {"agree": 2, "disagree": 0}, "on_each_pair's_order": {"agree": 1, "disagree": 0}, "mean_difference": 0.46, "mean_absolute_difference_as_percent_of_the_mean_size": 49.2, "mean_absolute_difference_in_changes_between_members_as_percent_of_their_mean_size": 16.6}}}, {"quantity": "the adsorption energy, in eV", "methods_and_checks": ["Plane-wave PAW DFT on slabs in VASP 6.6.1, with no zero-point terms. A learned potential proposed the structures, r²SCAN+rVV10 converged them, and any other method is a single point on those. This sort of step hasn't been checked against measurements. Where 17 of our saddles' energies from the gas were set against experiments, mostly for small molecules on silicon and metals, r²SCAN+rVV10 was off by 0.38 eV on average (70% of their mean size), and too low in 16. On the same structures the error was 0.30 eV (55%) in rev-vdW-DF2, 0.28 eV (51%) in RPBE. These checks, and any counts of repeated searches, are from calculations in our DFT code, another code. On our DFT code's structures for 81 cases, VASP's barriers and energies differed from that code's by a mean 0.016 eV in r²SCAN+rVV10 (1.4% of their mean size), by 0.009 eV or less in HSE06-D3(BJ) and RPBE (under 1%), and by 0.031 eV in rev-vdW-DF2 (3%). In the 38 quickest of 64 cases that were repeated whole, r²SCAN+rVV10's values differed by a median 0.013 eV (1%). But three of those searches ended with another path or site, and had values up to fourfold, or 1.5 eV, apart. RPBE has no dispersion term, so can put a state that dispersion binds, as it does a large adsorbed molecule, far too high. The methods' agreement is therefore also counted without it. A value “on a cluster” is a hybrid's on the slab, corrected to the named method on a cluster that is cut from it, and so isn't independent of that hybrid's."], "members": [{"member": "H₂O₂", "note": "Its own record lists a doubt. ", "r²SCAN+rVV10": -0.72, "CCSD(T) on a cluster": -0.68, "HSE06-D3(BJ)": -0.69, "rev-vdW-DF2": -0.66, "RPBE": -0.29, "ωB97M-V on a cluster": -0.69}, {"member": "N₂O", "r²SCAN+rVV10": -0.28, "CCSD(T) on a cluster": -0.26, "HSE06-D3(BJ)": -0.27, "rev-vdW-DF2": -0.23, "RPBE": 0.08, "ωB97M-V on a cluster": -0.26}], "agreement": {"margin": 0.03, "all methods but CCSD(T) on a cluster and RPBE and ωB97M-V on a cluster": {"on_each_member's_sign": {"agree": 2, "disagree": 0}, "on_each_pair's_order": {"agree": 1, "disagree": 0}}, "all methods": {"on_each_member's_sign": {"agree": 1, "disagree": 1}, "on_each_pair's_order": {"agree": 1, "disagree": 0}}, "HSE06-D3(BJ) against r²SCAN+rVV10": {"on_each_member's_sign": {"agree": 2, "disagree": 0}, "on_each_pair's_order": {"agree": 1, "disagree": 0}, "mean_difference": 0.02, "mean_absolute_difference_as_percent_of_the_mean_size": 4.0, "mean_absolute_difference_in_changes_between_members_as_percent_of_their_mean_size": 4.5}, "rev-vdW-DF2 against r²SCAN+rVV10": {"on_each_member's_sign": {"agree": 2, "disagree": 0}, "on_each_pair's_order": {"agree": 1, "disagree": 0}, "mean_difference": 0.055, "mean_absolute_difference_as_percent_of_the_mean_size": 11.0, "mean_absolute_difference_in_changes_between_members_as_percent_of_their_mean_size": 2.3}, "CCSD(T) on a cluster against r²SCAN+rVV10": {"on_each_member's_sign": {"agree": 2, "disagree": 0}, "on_each_pair's_order": {"agree": 1, "disagree": 0}, "mean_difference": 0.03, "mean_absolute_difference_as_percent_of_the_mean_size": 6.0, "mean_absolute_difference_in_changes_between_members_as_percent_of_their_mean_size": 4.5}, "RPBE against r²SCAN+rVV10": {"on_each_member's_sign": {"agree": 1, "disagree": 1}, "on_each_pair's_order": {"agree": 1, "disagree": 0}, "mean_difference": 0.395, "mean_absolute_difference_as_percent_of_the_mean_size": 79.0, "mean_absolute_difference_in_changes_between_members_as_percent_of_their_mean_size": 15.9}, "ωB97M-V on a cluster against r²SCAN+rVV10": {"on_each_member's_sign": {"agree": 2, "disagree": 0}, "on_each_pair's_order": {"agree": 1, "disagree": 0}, "mean_difference": 0.025, "mean_absolute_difference_as_percent_of_the_mean_size": 5.0, "mean_absolute_difference_in_changes_between_members_as_percent_of_their_mean_size": 2.3}}}, {"quantity": "the reaction energy, in eV", "methods_and_checks": ["Plane-wave PAW DFT on slabs in VASP 6.6.1, with no zero-point terms. A learned potential proposed the structures, r²SCAN+rVV10 converged them, and any other method is a single point on those. This sort of step hasn't been checked against measurements. Where 17 of our saddles' energies from the gas were set against experiments, mostly for small molecules on silicon and metals, r²SCAN+rVV10 was off by 0.38 eV on average (70% of their mean size), and too low in 16. On the same structures the error was 0.30 eV (55%) in rev-vdW-DF2, 0.28 eV (51%) in RPBE. These checks, and any counts of repeated searches, are from calculations in our DFT code, another code. On our DFT code's structures for 81 cases, VASP's barriers and energies differed from that code's by a mean 0.016 eV in r²SCAN+rVV10 (1.4% of their mean size), by 0.009 eV or less in HSE06-D3(BJ) and RPBE (under 1%), and by 0.031 eV in rev-vdW-DF2 (3%). In the 38 quickest of 64 cases that were repeated whole, r²SCAN+rVV10's values differed by a median 0.013 eV (1%). But three of those searches ended with another path or site, and had values up to fourfold, or 1.5 eV, apart. RPBE has no dispersion term, so can put a state that dispersion binds, as it does a large adsorbed molecule, far too high. The methods' agreement is therefore also counted without it. A value “on a cluster” is a hybrid's on the slab, corrected to the named method on a cluster that is cut from it, and so isn't independent of that hybrid's."], "members": [{"member": "H₂O₂", "note": "Its own record lists a doubt. ", "r²SCAN+rVV10": -4.96, "CCSD(T) on a cluster": -5.03, "HSE06-D3(BJ)": -4.9, "rev-vdW-DF2": -4.64, "RPBE": -4.43, "ωB97M-V on a cluster": -4.98}, {"member": "N₂O", "r²SCAN+rVV10": -4.22, "HSE06-D3(BJ)": -4.28, "rev-vdW-DF2": -3.9, "RPBE": -3.69}], "agreement": {"margin": 0.03, "all methods but CCSD(T) on a cluster and RPBE and ωB97M-V on a cluster": {"on_each_member's_sign": {"agree": 2, "disagree": 0}, "on_each_pair's_order": {"agree": 1, "disagree": 0}}, "all methods": {"on_each_member's_sign": {"agree": 2, "disagree": 0}, "on_each_pair's_order": {"agree": 1, "disagree": 0}}, "HSE06-D3(BJ) against r²SCAN+rVV10": {"on_each_member's_sign": {"agree": 2, "disagree": 0}, "on_each_pair's_order": {"agree": 1, "disagree": 0}, "mean_difference": 0.0, "mean_absolute_difference_as_percent_of_the_mean_size": 1.3, "mean_absolute_difference_in_changes_between_members_as_percent_of_their_mean_size": 16.2}, "rev-vdW-DF2 against r²SCAN+rVV10": {"on_each_member's_sign": {"agree": 2, "disagree": 0}, "on_each_pair's_order": {"agree": 1, "disagree": 0}, "mean_difference": 0.32, "mean_absolute_difference_as_percent_of_the_mean_size": 7.0, "mean_absolute_difference_in_changes_between_members_as_percent_of_their_mean_size": 0.0}, "RPBE against r²SCAN+rVV10": {"on_each_member's_sign": {"agree": 2, "disagree": 0}, "on_each_pair's_order": {"agree": 1, "disagree": 0}, "mean_difference": 0.53, "mean_absolute_difference_as_percent_of_the_mean_size": 11.5, "mean_absolute_difference_in_changes_between_members_as_percent_of_their_mean_size": 0.0}}}]}